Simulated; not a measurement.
{"series": "the step X• + H₂ → X–H + H (X is the site's own atom), at the dangling bonds in a stack of Al₂O₃ on Al₀.₂₅Ga₀.₇₅N(0001)", "what_changes": "the site", "about": "These values are gathered from the members' own records, and the series may have further members that aren't given here. A pair of members is compared in the methods that have both. The methods disagree on it if two put it in opposite orders, each by more than any stated margin, and it's otherwise too close to tell if one is within that margin. Signs are counted likewise. A percentage is null where the mean size is within the margin. Agreement between methods doesn't show that they're right.", "quantities": [{"quantity": "the barrier from the start, in eV", "methods_and_checks": ["Plane-wave PAW DFT, with waves that fade out about a cutoff of 510 eV and end at 561, the one k-point (¼, ¼, ¼) and 0.01 eV of Gaussian smearing. A learned potential proposed each route, and r²SCAN and HSE06 each relaxed its ends and its elastic band, unless a member's note says otherwise. The other hybrids are single points on HSE06's path, and the other functionals on r²SCAN's. Each member has its own lowest route, so the partner atoms can differ, as well as what the series changes. A route has a start and an end. Each is this route's own local minimum, with the reactants or the products side by side, and their lowest form can lie well under it. A site alone was relaxed once from the clean stack's structure, with no search for lower forms. Against 10 measured activation energies of H₂'s reaction with dangling bonds and of the H's loss, with zero-point terms, HSE06 was 0.35 eV off on average (16% of their size). That missed our marks, but beat predicting no change between like cases. The others' mean misses were: HISS 0.36 eV (17%), r²SCAN 0.39 eV (18%). At the Si and Ge of a channel, its barriers counted from H₂ in the gas were on average 0.33 eV too low (21%), and its energies to free an H atom 0.48 eV too high (18%). Some of the measured barriers count from H₂ dissolved in the oxide, which could move that first error by 0.1 eV (6%) either way. Those are all in Si, SiGe, SiC or SiO₂, and no other material's, passivant's or step's energy was checked. On Al₂O₃ on Al₀.₂₅Ga₀.₇₅N(0001): The disorder of so small a cell leaves a built-in field of about 0.6 V/nm in the film, in HSE06, which shifts its levels with depth. The Al₂O₃ has partly ordered, following the crystal, with its O in five planes, so it is no true glass, though its band edges are taken as the glass's."], "members": [{"member": "a dangling bond on Ga, backed by three N, at H159, 0.9 Å into the Al₀.₂₅Ga₀.₇₅N from interface 1, the Ga face, (0001), of Al₀.₂₅Ga₀.₇₅N under Al₂O₃", "note": "In HSE06 the end reacted as it relaxed, so it was relaxed again with H286–H287 held apart, at about a learned potential's distance. It is no minimum, and energies that count from it depend on that distance.", "HSE06": 0.67, "HISS": 0.68, "LC-ωPBE": 0.58, "r²SCAN": 0.63, "r²SCAN+rVV10": 0.62, "RPBE": 0.69}, {"member": "a dangling bond on N, backed by three Al, at H168, 1.1 Å into the Al₀.₂₅Ga₀.₇₅N from interface 2, the N face, (000-1), of Al₀.₂₅Ga₀.₇₅N under Al₂O₃", "note": "In HSE06 and r²SCAN the start reacted as it relaxed, so it was relaxed again with N6–H286 held apart, at about a learned potential's distance. It is no minimum, and energies that count from it depend on that distance. In HSE06 and r²SCAN the start's H₂ is stretched, so it is bound to the site and not free. In HSE06 and r²SCAN the H that is given off ends bonded to Al202, and not as a free atom. In HSE06 and r²SCAN the program warned that the band's barrier is doubtful. In HSE06 and r²SCAN no point of the path is higher than its start, which stands for the top.", "HSE06": 0.0, "HISS": 0.0, "LC-ωPBE": 0.0, "r²SCAN": 0.0, "r²SCAN+rVV10": 0.0, "RPBE": 0.0}, {"member": "a dangling bond on N, backed by three Ga, at H166, 1.0 Å into the Al₀.₂₅Ga₀.₇₅N from interface 2, the N face, (000-1), of Al₀.₂₅Ga₀.₇₅N under Al₂O₃", "note": "In HSE06 and r²SCAN the program warned that the band's barrier is doubtful. In HSE06 and r²SCAN no point of the path is higher than its start, which stands for the top. In r²SCAN the start reacted as it relaxed, so it was relaxed again with N1–H286 held apart, at about a learned potential's distance. It is no minimum, and energies that count from it depend on that distance.", "HSE06": 0.0, "HISS": 0.0, "LC-ωPBE": 0.0, "r²SCAN": 0.0, "r²SCAN+rVV10": 0.0, "RPBE": 0.0}, {"member": "a dangling bond on N, backed by two Ga and one Al, at H167, 1.1 Å into the Al₀.₂₅Ga₀.₇₅N from interface 2, the N face, (000-1), of Al₀.₂₅Ga₀.₇₅N under Al₂O₃", "note": "In HSE06 and r²SCAN the start reacted as it relaxed, so it was relaxed again with N4–H286 held apart, at about a learned potential's distance. It is no minimum, and energies that count from it depend on that distance. In HSE06 and r²SCAN the program warned that the band's barrier is doubtful. In HSE06 and r²SCAN no point of the path is higher than its start, which stands for the top.", "HSE06": 0.0, "HISS": 0.0, "LC-ωPBE": 0.0, "r²SCAN": 0.0, "r²SCAN+rVV10": 0.0, "RPBE": 0.0}], "agreement": {"margin": 0.05, "all methods": {"on_each_member's_sign": {"agree": 1, "disagree": 0, "too_close_to_tell": 3}, "on_each_pair's_order": {"agree": 3, "disagree": 0, "too_close_to_tell": 3}}, "HISS against HSE06": {"on_each_member's_sign": {"agree": 1, "disagree": 0, "too_close_to_tell": 3}, "on_each_pair's_order": {"agree": 3, "disagree": 0, "too_close_to_tell": 3}, "mean_difference": 0.0025, "mean_absolute_difference_as_percent_of_the_mean_size": 1.5, "mean_absolute_difference_in_changes_between_members_as_percent_of_their_mean_size": 1.5}, "LC-ωPBE against HSE06": {"on_each_member's_sign": {"agree": 1, "disagree": 0, "too_close_to_tell": 3}, "on_each_pair's_order": {"agree": 3, "disagree": 0, "too_close_to_tell": 3}, "mean_difference": -0.0225, "mean_absolute_difference_as_percent_of_the_mean_size": 13.4, "mean_absolute_difference_in_changes_between_members_as_percent_of_their_mean_size": 13.4}, "r²SCAN against HSE06": {"on_each_member's_sign": {"agree": 1, "disagree": 0, "too_close_to_tell": 3}, "on_each_pair's_order": {"agree": 3, "disagree": 0, "too_close_to_tell": 3}, "mean_difference": -0.01, "mean_absolute_difference_as_percent_of_the_mean_size": 6.0, "mean_absolute_difference_in_changes_between_members_as_percent_of_their_mean_size": 6.0}, "r²SCAN+rVV10 against HSE06": {"on_each_member's_sign": {"agree": 1, "disagree": 0, "too_close_to_tell": 3}, "on_each_pair's_order": {"agree": 3, "disagree": 0, "too_close_to_tell": 3}, "mean_difference": -0.0125, "mean_absolute_difference_as_percent_of_the_mean_size": 7.5, "mean_absolute_difference_in_changes_between_members_as_percent_of_their_mean_size": 7.5}, "RPBE against HSE06": {"on_each_member's_sign": {"agree": 1, "disagree": 0, "too_close_to_tell": 3}, "on_each_pair's_order": {"agree": 3, "disagree": 0, "too_close_to_tell": 3}, "mean_difference": 0.005, "mean_absolute_difference_as_percent_of_the_mean_size": 3.0, "mean_absolute_difference_in_changes_between_members_as_percent_of_their_mean_size": 3.0}}}, {"quantity": "the reverse barrier, in eV", "methods_and_checks": ["Plane-wave PAW DFT, with waves that fade out about a cutoff of 510 eV and end at 561, the one k-point (¼, ¼, ¼) and 0.01 eV of Gaussian smearing. A learned potential proposed each route, and r²SCAN and HSE06 each relaxed its ends and its elastic band, unless a member's note says otherwise. The other hybrids are single points on HSE06's path, and the other functionals on r²SCAN's. Each member has its own lowest route, so the partner atoms can differ, as well as what the series changes. A route has a start and an end. Each is this route's own local minimum, with the reactants or the products side by side, and their lowest form can lie well under it. A site alone was relaxed once from the clean stack's structure, with no search for lower forms. Against 10 measured activation energies of H₂'s reaction with dangling bonds and of the H's loss, with zero-point terms, HSE06 was 0.35 eV off on average (16% of their size). That missed our marks, but beat predicting no change between like cases. The others' mean misses were: HISS 0.36 eV (17%), r²SCAN 0.39 eV (18%). At the Si and Ge of a channel, its barriers counted from H₂ in the gas were on average 0.33 eV too low (21%), and its energies to free an H atom 0.48 eV too high (18%). Some of the measured barriers count from H₂ dissolved in the oxide, which could move that first error by 0.1 eV (6%) either way. Those are all in Si, SiGe, SiC or SiO₂, and no other material's, passivant's or step's energy was checked. On Al₂O₃ on Al₀.₂₅Ga₀.₇₅N(0001): The disorder of so small a cell leaves a built-in field of about 0.6 V/nm in the film, in HSE06, which shifts its levels with depth. The Al₂O₃ has partly ordered, following the crystal, with its O in five planes, so it is no true glass, though its band edges are taken as the glass's."], "members": [{"member": "a dangling bond on Ga, backed by three N, at H159, 0.9 Å into the Al₀.₂₅Ga₀.₇₅N from interface 1, the Ga face, (0001), of Al₀.₂₅Ga₀.₇₅N under Al₂O₃", "note": "In HSE06 the end reacted as it relaxed, so it was relaxed again with H286–H287 held apart, at about a learned potential's distance. It is no minimum, and energies that count from it depend on that distance.", "HSE06": 0.08, "HISS": 0.12, "LC-ωPBE": 0.11, "r²SCAN": 0.07, "r²SCAN+rVV10": 0.07, "RPBE": 0.03}, {"member": "a dangling bond on N, backed by three Al, at H168, 1.1 Å into the Al₀.₂₅Ga₀.₇₅N from interface 2, the N face, (000-1), of Al₀.₂₅Ga₀.₇₅N under Al₂O₃", "note": "In HSE06 and r²SCAN the start reacted as it relaxed, so it was relaxed again with N6–H286 held apart, at about a learned potential's distance. It is no minimum, and energies that count from it depend on that distance. In HSE06 and r²SCAN the start's H₂ is stretched, so it is bound to the site and not free. In HSE06 and r²SCAN the H that is given off ends bonded to Al202, and not as a free atom. In HSE06 and r²SCAN the program warned that the band's barrier is doubtful. In HSE06 and r²SCAN no point of the path is higher than its start, which stands for the top.", "HSE06": 0.75, "HISS": 0.75, "LC-ωPBE": 0.89, "r²SCAN": 0.66, "r²SCAN+rVV10": 0.66, "RPBE": 0.6}, {"member": "a dangling bond on N, backed by three Ga, at H166, 1.0 Å into the Al₀.₂₅Ga₀.₇₅N from interface 2, the N face, (000-1), of Al₀.₂₅Ga₀.₇₅N under Al₂O₃", "note": "In HSE06 and r²SCAN the program warned that the band's barrier is doubtful. In HSE06 and r²SCAN no point of the path is higher than its start, which stands for the top. In r²SCAN the start reacted as it relaxed, so it was relaxed again with N1–H286 held apart, at about a learned potential's distance. It is no minimum, and energies that count from it depend on that distance.", "HSE06": 0.57, "HISS": 0.5, "LC-ωPBE": 0.65, "r²SCAN": 0.51, "r²SCAN+rVV10": 0.53, "RPBE": 0.57}, {"member": "a dangling bond on N, backed by two Ga and one Al, at H167, 1.1 Å into the Al₀.₂₅Ga₀.₇₅N from interface 2, the N face, (000-1), of Al₀.₂₅Ga₀.₇₅N under Al₂O₃", "note": "In HSE06 and r²SCAN the start reacted as it relaxed, so it was relaxed again with N4–H286 held apart, at about a learned potential's distance. It is no minimum, and energies that count from it depend on that distance. In HSE06 and r²SCAN the program warned that the band's barrier is doubtful. In HSE06 and r²SCAN no point of the path is higher than its start, which stands for the top.", "HSE06": 0.61, "HISS": 0.52, "LC-ωPBE": 0.66, "r²SCAN": 0.53, "r²SCAN+rVV10": 0.54, "RPBE": 0.61}], "agreement": {"margin": 0.05, "all methods": {"on_each_member's_sign": {"agree": 3, "disagree": 0, "too_close_to_tell": 1}, "on_each_pair's_order": {"agree": 3, "disagree": 0, "too_close_to_tell": 3}}, "HISS against HSE06": {"on_each_member's_sign": {"agree": 4, "disagree": 0}, "on_each_pair's_order": {"agree": 5, "disagree": 0, "too_close_to_tell": 1}, "mean_difference": -0.03, "mean_absolute_difference_as_percent_of_the_mean_size": 10.0, "mean_absolute_difference_in_changes_between_members_as_percent_of_their_mean_size": 22.4}, "LC-ωPBE against HSE06": {"on_each_member's_sign": {"agree": 4, "disagree": 0}, "on_each_pair's_order": {"agree": 5, "disagree": 0, "too_close_to_tell": 1}, "mean_difference": 0.075, "mean_absolute_difference_as_percent_of_the_mean_size": 14.9, "mean_absolute_difference_in_changes_between_members_as_percent_of_their_mean_size": 17.6}, "r²SCAN against HSE06": {"on_each_member's_sign": {"agree": 4, "disagree": 0}, "on_each_pair's_order": {"agree": 5, "disagree": 0, "too_close_to_tell": 1}, "mean_difference": -0.06, "mean_absolute_difference_as_percent_of_the_mean_size": 11.9, "mean_absolute_difference_in_changes_between_members_as_percent_of_their_mean_size": 12.7}, "r²SCAN+rVV10 against HSE06": {"on_each_member's_sign": {"agree": 4, "disagree": 0}, "on_each_pair's_order": {"agree": 5, "disagree": 0, "too_close_to_tell": 1}, "mean_difference": -0.0525, "mean_absolute_difference_as_percent_of_the_mean_size": 10.4, "mean_absolute_difference_in_changes_between_members_as_percent_of_their_mean_size": 13.2}, "RPBE against HSE06": {"on_each_member's_sign": {"agree": 3, "disagree": 0, "too_close_to_tell": 1}, "on_each_pair's_order": {"agree": 3, "disagree": 0, "too_close_to_tell": 3}, "mean_difference": -0.05, "mean_absolute_difference_as_percent_of_the_mean_size": 10.0, "mean_absolute_difference_in_changes_between_members_as_percent_of_their_mean_size": 24.4}}}, {"quantity": "the reaction energy, in eV", "methods_and_checks": ["Plane-wave PAW DFT, with waves that fade out about a cutoff of 510 eV and end at 561, the one k-point (¼, ¼, ¼) and 0.01 eV of Gaussian smearing. A learned potential proposed each route, and r²SCAN and HSE06 each relaxed its ends and its elastic band, unless a member's note says otherwise. The other hybrids are single points on HSE06's path, and the other functionals on r²SCAN's. Each member has its own lowest route, so the partner atoms can differ, as well as what the series changes. A route has a start and an end. Each is this route's own local minimum, with the reactants or the products side by side, and their lowest form can lie well under it. A site alone was relaxed once from the clean stack's structure, with no search for lower forms. Against 10 measured activation energies of H₂'s reaction with dangling bonds and of the H's loss, with zero-point terms, HSE06 was 0.35 eV off on average (16% of their size). That missed our marks, but beat predicting no change between like cases. The others' mean misses were: HISS 0.36 eV (17%), r²SCAN 0.39 eV (18%). At the Si and Ge of a channel, its barriers counted from H₂ in the gas were on average 0.33 eV too low (21%), and its energies to free an H atom 0.48 eV too high (18%). Some of the measured barriers count from H₂ dissolved in the oxide, which could move that first error by 0.1 eV (6%) either way. Those are all in Si, SiGe, SiC or SiO₂, and no other material's, passivant's or step's energy was checked. On Al₂O₃ on Al₀.₂₅Ga₀.₇₅N(0001): The disorder of so small a cell leaves a built-in field of about 0.6 V/nm in the film, in HSE06, which shifts its levels with depth. The Al₂O₃ has partly ordered, following the crystal, with its O in five planes, so it is no true glass, though its band edges are taken as the glass's."], "members": [{"member": "a dangling bond on Ga, backed by three N, at H159, 0.9 Å into the Al₀.₂₅Ga₀.₇₅N from interface 1, the Ga face, (0001), of Al₀.₂₅Ga₀.₇₅N under Al₂O₃", "note": "In HSE06 the end reacted as it relaxed, so it was relaxed again with H286–H287 held apart, at about a learned potential's distance. It is no minimum, and energies that count from it depend on that distance.", "HSE06": 0.59, "HISS": 0.56, "LC-ωPBE": 0.47, "r²SCAN": 0.56, "r²SCAN+rVV10": 0.55, "RPBE": 0.66}, {"member": "a dangling bond on N, backed by three Al, at H168, 1.1 Å into the Al₀.₂₅Ga₀.₇₅N from interface 2, the N face, (000-1), of Al₀.₂₅Ga₀.₇₅N under Al₂O₃", "note": "In HSE06 and r²SCAN the start reacted as it relaxed, so it was relaxed again with N6–H286 held apart, at about a learned potential's distance. It is no minimum, and energies that count from it depend on that distance. In HSE06 and r²SCAN the start's H₂ is stretched, so it is bound to the site and not free. In HSE06 and r²SCAN the H that is given off ends bonded to Al202, and not as a free atom. In HSE06 and r²SCAN the program warned that the band's barrier is doubtful. In HSE06 and r²SCAN no point of the path is higher than its start, which stands for the top.", "HSE06": -0.75, "HISS": -0.75, "LC-ωPBE": -0.89, "r²SCAN": -0.66, "r²SCAN+rVV10": -0.66, "RPBE": -0.6}, {"member": "a dangling bond on N, backed by three Ga, at H166, 1.0 Å into the Al₀.₂₅Ga₀.₇₅N from interface 2, the N face, (000-1), of Al₀.₂₅Ga₀.₇₅N under Al₂O₃", "note": "In HSE06 and r²SCAN the program warned that the band's barrier is doubtful. In HSE06 and r²SCAN no point of the path is higher than its start, which stands for the top. In r²SCAN the start reacted as it relaxed, so it was relaxed again with N1–H286 held apart, at about a learned potential's distance. It is no minimum, and energies that count from it depend on that distance.", "HSE06": -0.57, "HISS": -0.5, "LC-ωPBE": -0.65, "r²SCAN": -0.51, "r²SCAN+rVV10": -0.53, "RPBE": -0.57}, {"member": "a dangling bond on N, backed by two Ga and one Al, at H167, 1.1 Å into the Al₀.₂₅Ga₀.₇₅N from interface 2, the N face, (000-1), of Al₀.₂₅Ga₀.₇₅N under Al₂O₃", "note": "In HSE06 and r²SCAN the start reacted as it relaxed, so it was relaxed again with N4–H286 held apart, at about a learned potential's distance. It is no minimum, and energies that count from it depend on that distance. In HSE06 and r²SCAN the program warned that the band's barrier is doubtful. In HSE06 and r²SCAN no point of the path is higher than its start, which stands for the top.", "HSE06": -0.61, "HISS": -0.52, "LC-ωPBE": -0.66, "r²SCAN": -0.53, "r²SCAN+rVV10": -0.54, "RPBE": -0.61}], "agreement": {"margin": 0.05, "all methods": {"on_each_member's_sign": {"agree": 4, "disagree": 0}, "on_each_pair's_order": {"agree": 3, "disagree": 0, "too_close_to_tell": 3}}, "HISS against HSE06": {"on_each_member's_sign": {"agree": 4, "disagree": 0}, "on_each_pair's_order": {"agree": 5, "disagree": 0, "too_close_to_tell": 1}, "mean_difference": 0.0325, "mean_absolute_difference_as_percent_of_the_mean_size": 7.5, "mean_absolute_difference_in_changes_between_members_as_percent_of_their_mean_size": 10.6}, "LC-ωPBE against HSE06": {"on_each_member's_sign": {"agree": 4, "disagree": 0}, "on_each_pair's_order": {"agree": 5, "disagree": 0, "too_close_to_tell": 1}, "mean_difference": -0.0975, "mean_absolute_difference_as_percent_of_the_mean_size": 15.5, "mean_absolute_difference_in_changes_between_members_as_percent_of_their_mean_size": 7.6}, "r²SCAN against HSE06": {"on_each_member's_sign": {"agree": 4, "disagree": 0}, "on_each_pair's_order": {"agree": 5, "disagree": 0, "too_close_to_tell": 1}, "mean_difference": 0.05, "mean_absolute_difference_as_percent_of_the_mean_size": 10.3, "mean_absolute_difference_in_changes_between_members_as_percent_of_their_mean_size": 9.4}, "r²SCAN+rVV10 against HSE06": {"on_each_member's_sign": {"agree": 4, "disagree": 0}, "on_each_pair's_order": {"agree": 5, "disagree": 0, "too_close_to_tell": 1}, "mean_difference": 0.04, "mean_absolute_difference_as_percent_of_the_mean_size": 9.5, "mean_absolute_difference_in_changes_between_members_as_percent_of_their_mean_size": 10.3}, "RPBE against HSE06": {"on_each_member's_sign": {"agree": 4, "disagree": 0}, "on_each_pair's_order": {"agree": 3, "disagree": 0, "too_close_to_tell": 3}, "mean_difference": 0.055, "mean_absolute_difference_as_percent_of_the_mean_size": 8.7, "mean_absolute_difference_in_changes_between_members_as_percent_of_their_mean_size": 12.8}}}, {"quantity": "the top's height over the separated reactants, with the site neutral, any molecule in the gas and any carrier at the band edge of Al₀.₂₅Ga₀.₇₅N, in eV", "methods_and_checks": ["Plane-wave PAW DFT, with waves that fade out about a cutoff of 510 eV and end at 561, the one k-point (¼, ¼, ¼) and 0.01 eV of Gaussian smearing. A learned potential proposed each route, and r²SCAN and HSE06 each relaxed its ends and its elastic band, unless a member's note says otherwise. The other hybrids are single points on HSE06's path, and the other functionals on r²SCAN's. Each member has its own lowest route, so the partner atoms can differ, as well as what the series changes. A route has a start and an end. Each is this route's own local minimum, with the reactants or the products side by side, and their lowest form can lie well under it. A site alone was relaxed once from the clean stack's structure, with no search for lower forms. Against 10 measured activation energies of H₂'s reaction with dangling bonds and of the H's loss, with zero-point terms, HSE06 was 0.35 eV off on average (16% of their size). That missed our marks, but beat predicting no change between like cases. The others' mean misses were: HISS 0.36 eV (17%), r²SCAN 0.39 eV (18%). At the Si and Ge of a channel, its barriers counted from H₂ in the gas were on average 0.33 eV too low (21%), and its energies to free an H atom 0.48 eV too high (18%). Some of the measured barriers count from H₂ dissolved in the oxide, which could move that first error by 0.1 eV (6%) either way. Those are all in Si, SiGe, SiC or SiO₂, and no other material's, passivant's or step's energy was checked. On Al₂O₃ on Al₀.₂₅Ga₀.₇₅N(0001): The disorder of so small a cell leaves a built-in field of about 0.6 V/nm in the film, in HSE06, which shifts its levels with depth. The Al₂O₃ has partly ordered, following the crystal, with its O in five planes, so it is no true glass, though its band edges are taken as the glass's."], "members": [{"member": "a dangling bond on Ga, backed by three N, at H159, 0.9 Å into the Al₀.₂₅Ga₀.₇₅N from interface 1, the Ga face, (0001), of Al₀.₂₅Ga₀.₇₅N under Al₂O₃", "note": "In HSE06 the end reacted as it relaxed, so it was relaxed again with H286–H287 held apart, at about a learned potential's distance. It is no minimum, and energies that count from it depend on that distance.", "HSE06": 1.58, "HISS": 1.54, "LC-ωPBE": 1.49, "r²SCAN": 1.48, "r²SCAN+rVV10": 1.36, "RPBE": 1.98}, {"member": "a dangling bond on N, backed by three Al, at H168, 1.1 Å into the Al₀.₂₅Ga₀.₇₅N from interface 2, the N face, (000-1), of Al₀.₂₅Ga₀.₇₅N under Al₂O₃", "note": "In HSE06 and r²SCAN the start reacted as it relaxed, so it was relaxed again with N6–H286 held apart, at about a learned potential's distance. It is no minimum, and energies that count from it depend on that distance. In HSE06 and r²SCAN the start's H₂ is stretched, so it is bound to the site and not free. In HSE06 and r²SCAN the H that is given off ends bonded to Al202, and not as a free atom. In HSE06 and r²SCAN the program warned that the band's barrier is doubtful. In HSE06 and r²SCAN no point of the path is higher than its start, which stands for the top.", "HSE06": 0.6, "HISS": 0.66, "LC-ωPBE": 0.72, "r²SCAN": 0.51, "r²SCAN+rVV10": 0.39, "RPBE": 0.86}, {"member": "a dangling bond on N, backed by three Ga, at H166, 1.0 Å into the Al₀.₂₅Ga₀.₇₅N from interface 2, the N face, (000-1), of Al₀.₂₅Ga₀.₇₅N under Al₂O₃", "note": "In HSE06 and r²SCAN the program warned that the band's barrier is doubtful. In HSE06 and r²SCAN no point of the path is higher than its start, which stands for the top. In r²SCAN the start reacted as it relaxed, so it was relaxed again with N1–H286 held apart, at about a learned potential's distance. It is no minimum, and energies that count from it depend on that distance.", "HSE06": 0.58, "HISS": 0.52, "LC-ωPBE": 0.58, "r²SCAN": 0.51, "r²SCAN+rVV10": 0.38, "RPBE": 0.97}, {"member": "a dangling bond on N, backed by two Ga and one Al, at H167, 1.1 Å into the Al₀.₂₅Ga₀.₇₅N from interface 2, the N face, (000-1), of Al₀.₂₅Ga₀.₇₅N under Al₂O₃", "note": "In HSE06 and r²SCAN the start reacted as it relaxed, so it was relaxed again with N4–H286 held apart, at about a learned potential's distance. It is no minimum, and energies that count from it depend on that distance. In HSE06 and r²SCAN the program warned that the band's barrier is doubtful. In HSE06 and r²SCAN no point of the path is higher than its start, which stands for the top.", "HSE06": 0.85, "HISS": 0.78, "LC-ωPBE": 0.85, "r²SCAN": 0.79, "r²SCAN+rVV10": 0.67, "RPBE": 1.27}], "agreement": {"margin": 0.05, "all methods": {"on_each_member's_sign": {"agree": 4, "disagree": 0}, "on_each_pair's_order": {"agree": 5, "disagree": 1}}, "HISS against HSE06": {"on_each_member's_sign": {"agree": 4, "disagree": 0}, "on_each_pair's_order": {"agree": 5, "disagree": 0, "too_close_to_tell": 1}, "mean_difference": -0.0275, "mean_absolute_difference_as_percent_of_the_mean_size": 6.4, "mean_absolute_difference_in_changes_between_members_as_percent_of_their_mean_size": 12.6}, "LC-ωPBE against HSE06": {"on_each_member's_sign": {"agree": 4, "disagree": 0}, "on_each_pair's_order": {"agree": 5, "disagree": 0, "too_close_to_tell": 1}, "mean_difference": 0.0075, "mean_absolute_difference_as_percent_of_the_mean_size": 5.8, "mean_absolute_difference_in_changes_between_members_as_percent_of_their_mean_size": 19.4}, "r²SCAN against HSE06": {"on_each_member's_sign": {"agree": 4, "disagree": 0}, "on_each_pair's_order": {"agree": 5, "disagree": 0, "too_close_to_tell": 1}, "mean_difference": -0.08, "mean_absolute_difference_as_percent_of_the_mean_size": 8.9, "mean_absolute_difference_in_changes_between_members_as_percent_of_their_mean_size": 4.3}, "r²SCAN+rVV10 against HSE06": {"on_each_member's_sign": {"agree": 4, "disagree": 0}, "on_each_pair's_order": {"agree": 5, "disagree": 0, "too_close_to_tell": 1}, "mean_difference": -0.202, "mean_absolute_difference_as_percent_of_the_mean_size": 22.4, "mean_absolute_difference_in_changes_between_members_as_percent_of_their_mean_size": 4.0}, "RPBE against HSE06": {"on_each_member's_sign": {"agree": 4, "disagree": 0}, "on_each_pair's_order": {"agree": 5, "disagree": 0, "too_close_to_tell": 1}, "mean_difference": 0.367, "mean_absolute_difference_as_percent_of_the_mean_size": 40.7, "mean_absolute_difference_in_changes_between_members_as_percent_of_their_mean_size": 15.1}}}, {"quantity": "the reaction energy between the separated reactants and products, in eV", "methods_and_checks": ["Plane-wave PAW DFT, with waves that fade out about a cutoff of 510 eV and end at 561, the one k-point (¼, ¼, ¼) and 0.01 eV of Gaussian smearing. A learned potential proposed each route, and r²SCAN and HSE06 each relaxed its ends and its elastic band, unless a member's note says otherwise. The other hybrids are single points on HSE06's path, and the other functionals on r²SCAN's. Each member has its own lowest route, so the partner atoms can differ, as well as what the series changes. A route has a start and an end. Each is this route's own local minimum, with the reactants or the products side by side, and their lowest form can lie well under it. A site alone was relaxed once from the clean stack's structure, with no search for lower forms. Against 10 measured activation energies of H₂'s reaction with dangling bonds and of the H's loss, with zero-point terms, HSE06 was 0.35 eV off on average (16% of their size). That missed our marks, but beat predicting no change between like cases. The others' mean misses were: HISS 0.36 eV (17%), r²SCAN 0.39 eV (18%). At the Si and Ge of a channel, its barriers counted from H₂ in the gas were on average 0.33 eV too low (21%), and its energies to free an H atom 0.48 eV too high (18%). Some of the measured barriers count from H₂ dissolved in the oxide, which could move that first error by 0.1 eV (6%) either way. Those are all in Si, SiGe, SiC or SiO₂, and no other material's, passivant's or step's energy was checked. On Al₂O₃ on Al₀.₂₅Ga₀.₇₅N(0001): The disorder of so small a cell leaves a built-in field of about 0.6 V/nm in the film, in HSE06, which shifts its levels with depth. The Al₂O₃ has partly ordered, following the crystal, with its O in five planes, so it is no true glass, though its band edges are taken as the glass's."], "members": [{"member": "a dangling bond on Ga, backed by three N, at H159, 0.9 Å into the Al₀.₂₅Ga₀.₇₅N from interface 1, the Ga face, (0001), of Al₀.₂₅Ga₀.₇₅N under Al₂O₃", "note": "In HSE06 the end reacted as it relaxed, so it was relaxed again with H286–H287 held apart, at about a learned potential's distance. It is no minimum, and energies that count from it depend on that distance.", "HSE06": 1.3, "HISS": 1.17, "LC-ωPBE": 1.12, "r²SCAN": 1.41, "r²SCAN+rVV10": 1.37, "RPBE": 1.65}, {"member": "a dangling bond on N, backed by three Al, at H168, 1.1 Å into the Al₀.₂₅Ga₀.₇₅N from interface 2, the N face, (000-1), of Al₀.₂₅Ga₀.₇₅N under Al₂O₃", "note": "In HSE06 and r²SCAN the start reacted as it relaxed, so it was relaxed again with N6–H286 held apart, at about a learned potential's distance. It is no minimum, and energies that count from it depend on that distance. In HSE06 and r²SCAN the start's H₂ is stretched, so it is bound to the site and not free. In HSE06 and r²SCAN the H that is given off ends bonded to Al202, and not as a free atom. In HSE06 and r²SCAN the program warned that the band's barrier is doubtful. In HSE06 and r²SCAN no point of the path is higher than its start, which stands for the top.", "HSE06": -0.29, "HISS": -0.32, "LC-ωPBE": -0.39, "r²SCAN": -0.11, "r²SCAN+rVV10": -0.16, "RPBE": 0.01}, {"member": "a dangling bond on N, backed by three Ga, at H166, 1.0 Å into the Al₀.₂₅Ga₀.₇₅N from interface 2, the N face, (000-1), of Al₀.₂₅Ga₀.₇₅N under Al₂O₃", "note": "In HSE06 and r²SCAN the program warned that the band's barrier is doubtful. In HSE06 and r²SCAN no point of the path is higher than its start, which stands for the top. In r²SCAN the start reacted as it relaxed, so it was relaxed again with N1–H286 held apart, at about a learned potential's distance. It is no minimum, and energies that count from it depend on that distance.", "HSE06": -0.29, "HISS": -0.3, "LC-ωPBE": -0.37, "r²SCAN": -0.1, "r²SCAN+rVV10": -0.15, "RPBE": -0.01}, {"member": "a dangling bond on N, backed by two Ga and one Al, at H167, 1.1 Å into the Al₀.₂₅Ga₀.₇₅N from interface 2, the N face, (000-1), of Al₀.₂₅Ga₀.₇₅N under Al₂O₃", "note": "In HSE06 and r²SCAN the start reacted as it relaxed, so it was relaxed again with N4–H286 held apart, at about a learned potential's distance. It is no minimum, and energies that count from it depend on that distance. In HSE06 and r²SCAN the program warned that the band's barrier is doubtful. In HSE06 and r²SCAN no point of the path is higher than its start, which stands for the top.", "HSE06": -0.28, "HISS": -0.31, "LC-ωPBE": -0.37, "r²SCAN": -0.09, "r²SCAN+rVV10": -0.14, "RPBE": 0.03}], "agreement": {"margin": 0.05, "all methods": {"on_each_member's_sign": {"agree": 1, "disagree": 0, "too_close_to_tell": 3}, "on_each_pair's_order": {"agree": 3, "disagree": 0, "too_close_to_tell": 3}}, "HISS against HSE06": {"on_each_member's_sign": {"agree": 4, "disagree": 0}, "on_each_pair's_order": {"agree": 3, "disagree": 0, "too_close_to_tell": 3}, "mean_difference": -0.05, "mean_absolute_difference_as_percent_of_the_mean_size": 9.3, "mean_absolute_difference_in_changes_between_members_as_percent_of_their_mean_size": 7.5}, "LC-ωPBE against HSE06": {"on_each_member's_sign": {"agree": 4, "disagree": 0}, "on_each_pair's_order": {"agree": 3, "disagree": 0, "too_close_to_tell": 3}, "mean_difference": -0.112, "mean_absolute_difference_as_percent_of_the_mean_size": 20.8, "mean_absolute_difference_in_changes_between_members_as_percent_of_their_mean_size": 6.5}, "r²SCAN against HSE06": {"on_each_member's_sign": {"agree": 4, "disagree": 0}, "on_each_pair's_order": {"agree": 3, "disagree": 0, "too_close_to_tell": 3}, "mean_difference": 0.167, "mean_absolute_difference_as_percent_of_the_mean_size": 31.0, "mean_absolute_difference_in_changes_between_members_as_percent_of_their_mean_size": 5.2}, "r²SCAN+rVV10 against HSE06": {"on_each_member's_sign": {"agree": 4, "disagree": 0}, "on_each_pair's_order": {"agree": 3, "disagree": 0, "too_close_to_tell": 3}, "mean_difference": 0.12, "mean_absolute_difference_as_percent_of_the_mean_size": 22.2, "mean_absolute_difference_in_changes_between_members_as_percent_of_their_mean_size": 4.6}, "RPBE against HSE06": {"on_each_member's_sign": {"agree": 1, "disagree": 0, "too_close_to_tell": 3}, "on_each_pair's_order": {"agree": 3, "disagree": 0, "too_close_to_tell": 3}, "mean_difference": 0.31, "mean_absolute_difference_as_percent_of_the_mean_size": 57.4, "mean_absolute_difference_in_changes_between_members_as_percent_of_their_mean_size": 4.6}}}]}